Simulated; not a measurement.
{"formula": "Ba3Fe(BO3)3", "space_group": "R-3", "property": "band gap and magnetic moments under pressure", "method": {"name": "r²SCAN+U (U = 2.5 eV on Fe), from cells of slightly less and more volume with the shape and atoms relaxed, at 0 K", "program": "dft", "known_error": "In our tests of r²SCAN on nine mostly stiff crystals without moments, the gap's dE/d ln V was on average 1.0 eV from the measured one and its dE/dP 7 meV per GPa, though a soft crystal's error per GPa can be many times that, and those tests say nothing of a magnet's slopes."}, "notes": ["The remaining notes are on the crystal's structure and ground state.", "In our tests on oxides, the gap in r²SCAN with a U missed measured ones by 0.5 eV on average, and was about as often too wide as too narrow.", "r²SCAN+U can choose the wrong magnetic order, or give one to a crystal that really has none."], "values": {"gap_slope_with_pressure_meV_per_GPa": 13.2, "gap_slope_with_log_volume_eV": -1.2, "least_direct_gap_slope_with_log_volume_eV": -1.2, "log_moment_slope_with_log_volume": 0.01, "hydrostatic_bulk_modulus_GPa": 91.1}, "structure": {"cell": {"a": 12.65, "c": 9.223}, "sites": [["Ba", "18f", 0.0389, 0.4717, 0.3036], ["Fe", "3a", 0, 0, 0], ["Fe", "3b", 0, 0, 0.5], ["B", "18f", 0.0535, 0.1794, 0.2331], ["O", "18f", 0.0134, 0.2572, 0.1898], ["O", "18f", 0.0288, 0.8869, 0.1372], ["O", "18f", 0.0477, 0.1515, 0.3797]], "relaxed_in": "r²SCAN+U (U = 2.5 eV on Fe)", "starting_structure": "a guess, made by putting other elements into another crystal's structure, and relaxing or resizing it with learned potentials"}, "ground_state": {"method": "r²SCAN+U", "program": "dft", "energy_above_hull_meV_per_atom": 0, "band_gap_eV": 2.6, "magnetic_order": "ferrimagnetic"}, "notes_on_the_results": {"notes": ["With 2% less and more volume (steps of 0.02 in ln V), and the shape and atoms relaxed, in the same magnetic order, the pressure changes by +1.91 and −1.73 GPa, which is a bulk modulus of 91.1 GPa. Each 1% of volume changes a by 0.40% and c by 0.20%.", "The r²SCAN+U gap changes by +23 meV when squeezed and by −26 meV when stretched, so dE/d ln V is −1.20 eV and dE/dP is 13.2 meV per GPa.", "The gap stays direct, so the least direct gap has nearly the same slope.", "The integral of the spin density's size, which is 0.31 μB per atom, changes by −0.02% when squeezed and by +0.02% when stretched, so d ln m/d ln V is 0.01.", "The remaining notes are on the crystal's structure and ground state.", "Its opposed Fe moments are equal, as in an antiferromagnet, and it counts as ferrimagnetic only because no symmetry relates their sites."]}, "run_times": {"this_property": ["r²SCAN+U relaxation in a fixed cell, 5 runs (32 atoms, 100 k-points, spin-polarised): from 14 s (2 steps) to 94 s (5 steps) on 16 vCPUs, summing to 4.8 min.", "r²SCAN+U single point with band energies, 3 runs (32 atoms, 100 k-points, bands at 30 k-points, spin-polarised): 40 to 62 s each on 16 vCPUs (Intel Xeon), summing to 2.4 min.", "Together these used 1.9 vCPU-hours."]}}